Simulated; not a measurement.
{"formula": "Co5Ni2Rh", "space_group": "Pmmn", "property": "electric field gradients and quadrupole couplings", "method": {"name": "r²SCAN", "program": "our DFT code", "known_error": "In our tests on 74 crystals, none a known magnet or with a U, 83 quadrupole couplings lay typically 10% from the measured ones, but small ones can be far off, and in four salts with nearly degenerate d orbitals Fe's Mössbauer splittings were mostly 1.6 to 3 times too large."}, "notes": ["The gradients are for atoms at rest. Vzz is the tensor's principal value of largest size. A coupling is the size of eQVzz/h, for the isotope's tabulated quadrupole moment Q (Stone, IAEA, INDC(NDS)-0833, 2021). A site's number counts its element's sites in the structure's order.", "The gradient at Ni is less sure than the known error says. In our repeats of gradients over 0.3 × 10²¹ V/m² that passed our other checks, our DFT code's and VASP's sizes differed by over a quarter at 17 of 48 sites of Ni and 12 of 44 of Ir, against 4% of all others.", "The gradients are those of the magnetic state, whose order, uneven filling of the orbitals or slight distortion can give a site a gradient or an asymmetry that the structure's symmetry forbids. Where it makes a site's atoms differ, the largest is given. An NQR line leaves out the hyperfine field of that order, which would split it.", "The remaining notes are on the crystal's structure and ground state.", "r²SCAN puts the magnetic metals Cr, Fe and Co too low in energy beside many of their compounds, so one that has been made can seem unstable, most of all where that element is among its competing phases.", "r²SCAN can give a metal moments that are too large, or that the real one lacks, and can choose the wrong order."], "caution": "Some of these results are doubtful; see the notes after them.", "values": {"sites": {"Co1": {"Vzz_1e21_V_per_m2": 0.59, "asymmetry": 0.91, "Vzz_axis": "along b (towards a neighbouring Co)", "isotope": "59Co", "quadrupole_coupling_size_MHz": 6.0, "highest_NQR_line_MHz": 1.17}, "Co2": {"Vzz_1e21_V_per_m2": -0.64, "asymmetry": 0.74, "Vzz_axis": "at 36° to its shortest bond (to Co)", "isotope": "59Co", "quadrupole_coupling_size_MHz": 6.46, "highest_NQR_line_MHz": 1.3}, "Co3": {"Vzz_1e21_V_per_m2": 0.81, "asymmetry": 0.06, "Vzz_axis": "along c", "isotope": "59Co", "quadrupole_coupling_size_MHz": 8.27, "highest_NQR_line_MHz": 1.77}, "Ni": {"Vzz_1e21_V_per_m2": 0.58, "asymmetry": 0.3, "isotope": "61Ni", "quadrupole_coupling_size_MHz": 2.25, "highest_NQR_line_MHz": 1.14}, "Rh": {"Vzz_1e21_V_per_m2": 0.91, "asymmetry": 0.93}}}, "structure": {"origin_choice": 2, "cell": {"a": 4.061, "b": 10.089, "c": 4.337}, "sites": [["Co", "2a", 0.25, 0.25, 0.1831], ["Co", "4e", 0.25, 0.0037, 0.1652], ["Co", "4e", 0.25, 0.1192, 0.6665], ["Ni", "4e", 0.25, 0.6234, 0.6664], ["Rh", "2b", 0.25, 0.75, 0.1654]], "relaxed_in": "r²SCAN", "starting_structure": "a calculated one from the Alexandria database"}, "ground_state": {"method": "r²SCAN", "program": "our DFT code", "energy_above_hull_meV_per_atom": 11, "magnetic_order": "ferromagnetic"}, "notes_on_the_results": {"notes": ["At Co1, a coarser mesh of k-points changes the gradient by 8%.", "At Co2, a coarser mesh of k-points changes the gradient by 8%.", "By Löwdin's projections, Co1's d orbitals hold 7.71 electrons, and dxy + dx²−y² − (dxz + dyz)/2 − dz² is +0.02, with z along the axis of Vzz; Co2's d orbitals hold 7.75 electrons, and dxy + dx²−y² − (dxz + dyz)/2 − dz² is −0.01, with z along the axis of Vzz; Co3's d orbitals hold 7.73 electrons, and dxy + dx²−y² − (dxz + dyz)/2 − dz² is +0.01, with z along the axis of Vzz. These counts move charge from anions to cations, so they compare only between sites with like neighbours, and to about 0.03 electron. A positive imbalance makes Vzz more positive, but uneven p orbitals, which aren't counted, often outweigh it.", "At Ni and Rh, a coarser mesh of k-points may change the gradient by up to a quarter, or by 0.04 × 10²¹ V/m² where it is small.", "Where the asymmetry is near 1, Vzz's sign and axis say little.", "The remaining notes are on the crystal's structure and ground state.", "The ground state leaves out spin–orbit coupling, which is strong on Rh, and can change or remove the moments, and with them the order and any gap."]}, "run_times": {"this_property": ["Our DFT code, r²SCAN single point with electric field gradients, 2 runs (16 atoms, spin-polarised): 42 s (504 k-points) and 2.4 min (1,080 k-points) on 16 vCPUs (AMD EPYC).", "Our DFT code, r²SCAN single point (16 atoms, 504 k-points, spin-polarised): 83 s on 16 vCPUs (AMD EPYC).", "Together these used 71 vCPU-minutes."]}}